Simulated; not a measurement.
{"material": "amorphous Si₆₈Y₂₄Sr₈ oxide", "nominal_atomic_percent": {"O": 64.29, "Si": 24.29, "Sr": 2.86, "Y": 8.57}, "how_its_cells_were_made": "The learned potential PET-MAD-S 1.6 cooled 6 melts of about 98 atoms (starting temperature 3900 to 4500 K) at 85 to 99 K/ps, with its pressure corrected to DFT's, to 45% of their starting temperature, and then to 300 K in a few ps. VASP, in r²SCAN+rVV10 without spin, then relaxed each glass's atoms and volume at 0 K. Springs kept the hot anions from pairing. So fast a quench leaves more disorder than a real glass has, and the composition may really crystallise or unmix.", "cells": 6, "density": {"method": "The volume that VASP's r²SCAN+rVV10 gave after the learned potential's quench.", "known_error": "It was 4% from the measured density (root mean square) in 45 oxide glasses and dense films.", "g_per_cm3": 3.25}, "thermal_conductivity": {"method": "Calculated by the harmonic theory of Allen and Feldman, in r²SCAN+rVV10 without spin, by our plane-wave PAW DFT code. That relaxed each cell's atoms again at its volume, to 0.003 eV/Å, and found its force constants by perturbation theory, at 500 eV and Γ. They were interpolated to 4×4×4 wavevectors, with the long-ranged forces of the Born charges. A mode's diffusivity sums its couplings to the others by the heat flux, and we gave that sum's delta function a Gaussian's standard deviation of 1.3 to 1.4 meV, which is four spacings of the lower half of the modes. The modes have Bose–Einstein statistics, and the structure is frozen at every temperature. Anharmonicity, the long free paths of sound waves, any electrons' heat and a film's interfaces are left out.", "known_error": "It usually reads low, and it failed its check on films. For about 55 bulk oxide glasses at room temperature, it gave a median 0.8 of the measured value, and 0.65 to 1.1 for eight in ten. About a quarter of those were measured as diffusivities, which we multiplied by our own heat capacities. For 19 oxide and nitride films the median was 0.8 too, but that range was 0.5 to 1.6, and it predicted the changes between one laboratory's films no better than assuming none. In–Zn and In–Ga–Zn oxides read 0.45 to 0.75, and no oxide of Hf or Zr could be checked. Other temperatures are nearly unchecked, and the cold values can be much lower still, as Si₃N₄'s was at 100 K.", "numerical_tests": "In tests on three to fourteen oxide cells each, other k-points, a higher cutoff or HSE06 moved the value at 300 K by under 2%. Twice the atoms moved Al₂O₃'s by 2%, and SiO₂'s by −1 ± 8%. VASP's force constants, with our own sum, agreed within 3% in two cells.", "cautions": ["Some of these results are doubtful; see the notes after them."], "at_300_k_w_per_m_k": 0.729, "its_standard_error_over_the_cells": 0.007, "by_cell_at_300_k_w_per_m_k": {"1": 0.732, "2": 0.715, "3": 0.734, "4": 0.706, "5": 0.753, "6": 0.735}, "thermal_diffusivity_at_300_k_mm2_per_s": 0.378, "by_temperature_w_per_m_k": {"100 K": 0.4, "150 K": 0.53, "200 K": 0.618, "250 K": 0.682, "300 K": 0.729, "400 K": 0.796, "500 K": 0.838, "600 K": 0.866}, "notes_on_the_results": {"cautions": ["In cell 3, some interpolated modes away from Γ are imaginary, and are left out."]}}, "minimum_thermal_conductivity": {"method": "Cahill and Pohl's formula, for comparison, with the speeds of sound from Voigt's averages of VASP's r²SCAN+rVV10 elastic constants. For those a learned potential proposed how the ions follow a strain.", "known_error": "For about 75 oxides and nitrides, the value at 300 K was a median 1.0 times the measured one, and 0.7 to 1.6 for eight in ten. Such cells' Young's moduli average about a fifth under the measured ones, so the speeds are probably a tenth low.", "longitudinal_and_transverse_speeds_km_per_s": [5.3, 2.98], "at_300_k_w_per_m_k": 0.96, "at_high_temperature_w_per_m_k": 1.1}, "thermodynamics": {"method": "Our harmonic sums over the same r²SCAN+rVV10 modes of our DFT code, at constant volume.", "known_error": "They weren't checked against measurements. They leave out anharmonicity, expansion, the glass transition and the configurational entropy.", "heat_capacity_j_per_g_k": {"100 K": 0.237, "150 K": 0.357, "200 K": 0.454, "250 K": 0.532, "300 K": 0.595, "400 K": 0.689, "500 K": 0.751, "600 K": 0.792}, "vibrational_entropy_at_300_k_j_per_k_and_mole_of_atoms": 16.6, "zero_point_energy_mev_per_atom": 91.4}, "vibrations": {"method": "Our sums over the same harmonic r²SCAN+rVV10 modes and Allen–Feldman diffusivities of our DFT code, with the cells pooled. A participation ratio is 1 where all atoms share a mode's energy equally.", "known_error": "They weren't checked against measurements. In four cells of various glasses, VASP's wavenumbers agreed within about 5 cm⁻¹ (root mean square). So small a cell describes the lowest band poorly, and overstates a localised mode's participation ratio.", "columns": ["per cent of the modes", "their mean diffusivity in mm²/s", "per cent of the conductivity at 300 K", "their mean participation ratio at Γ", "per cent of the infrared intensity at Γ, by the Born charges of every cell"], "by_wavenumber_per_cm": {"0 to 100": [7.6, 0.717, 22.0, 0.27, 0.6], "100 to 200": [15.2, 0.537, 31.9, 0.37, 2.5], "200 to 300": [13.6, 0.354, 17.6, 0.42, 4.6], "300 to 400": [12.4, 0.266, 10.7, 0.41, 6.2], "400 to 500": [12.2, 0.26, 8.9, 0.41, 11.1], "500 to 600": [7.2, 0.202, 3.5, 0.32, 5.5], "600 to 700": [4.2, 0.146, 1.1, 0.26, 2.7], "700 to 800": [4.9, 0.167, 1.2, 0.22, 4.4], "800 to 900": [3.6, 0.078, 0.3, 0.13, 7.3], "900 to 1000": [7.0, 0.138, 0.9, 0.16, 23.6], "1000 to 1100": [8.0, 0.228, 1.3, 0.21, 22.3], "1100 to 1200": [3.8, 0.265, 0.5, 0.12, 8.3], "1200 to 1300": [0.3, 0.103, 0.0, 0.03, 0.8]}}, "dielectric_response": {"method": "Perturbation theory in r²SCAN+rVV10 by our DFT code, on a shifted 2×2×2 mesh, with the ions' part from the harmonic modes at Γ. One soft mode can dominate that part in a cell, so these are medians over every cell.", "known_error": "These weren't themselves checked against measurements. In 356 oxide cells both constants were a median 2% above those of a method in VASP, whose static constant erred by about 25% against measured oxides. That one was 1.6 to 1.8 times too high for five of nine films with much La or Zr, and only 0.4 to 0.6 of the four highest measured constants, those of Nb₂O₅, SrTa₂O₆, LaLuO₃ and a bismuth borate.", "electronic_dielectric_constant": 2.66, "static_dielectric_constant": 7.67, "mean_born_charges_e": {"O": -1.8, "Si": 3.23, "Sr": 2.46, "Y": 3.59}}, "run_times": ["r²SCAN+rVV10 relaxation, perturbation theory with a field and Allen–Feldman sums in our DFT code, 6 runs (98 to 101 atoms): 423 to 487 s each on 16 vCPUs (AMD EPYC)."]}